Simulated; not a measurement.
{"formula": "BaGd2NiO5", "space_group": "Immm", "property": "dielectric response", "method": {"name": "r²SCAN+U (U = 2.4 eV on Ni) finite displacements for the vibrations and the Born charges, by forces and Berry phases, and HSE06 perturbation theory for the electronic permittivity, at 0 K, in its magnetic order and averaged over that order's domains", "program": "dft", "known_error": "In our tests of this method on magnetic insulators in which HSE06 gave a value, most of them with a U, the electronic permittivity was typically 5% from the measured one (12 crystals, whose mean errors reached 10%), and the static one typically 7% (15, many measured at room temperature, whose mean errors reached 21%)."}, "notes": ["Perturbation theory here doesn't take r²SCAN with spin, so the electronic permittivity is HSE06's, on the same structure.", "The indices and the reflectance, at normal incidence, hold well below the gap and above the vibrations, and the polarisability is by Clausius and Mossotti's relation. A single permittivity is a mean over directions, and the single index and the reflectance follow from the mean electronic permittivity. The principal indices are listed lowest first, and the birefringence is their spread.", "Tensors have x along a and y in the plane of a and b, and a Born tensor is that of the atom at its site's listed position, with a row for each direction of the field. An element's sites are numbered in the structure's order.", "The listed frequencies are harmonic, at Γ and transverse, with each degenerate set given once. Stability away from Γ wasn't calculated.", "The remaining notes are on the crystal's structure and ground state.", "In our tests on oxides, the gap in r²SCAN with a U missed measured ones by 0.5 eV on average, and was about as often too wide as too narrow.", "r²SCAN+U can choose the wrong magnetic order, or give one to a crystal that really has none."], "structure": {"cell": {"a": 3.799, "b": 5.823, "c": 11.474}, "sites": [["Ba", "2a", 0, 0, 0], ["Gd", "4j", 0.5, 0, 0.2969], ["Ni", "2c", 0.5, 0.5, 0], ["O", "2d", 0.5, 0, 0.5], ["O", "8l", 0, 0.2408, 0.3527]], "relaxed_in": "r²SCAN+U (U = 2.4 eV on Ni)", "starting_structure": "a measured one from the Crystallography Open Database"}, "values": {"static_permittivity": 24.3, "electronic_permittivity": 4.24, "ionic_permittivity": 20.1, "refractive_index": 2.06, "principal_refractive_indices": [2.043, 2.05, 2.084], "birefringence": 0.041, "reflectance_below_the_gap": 0.12, "electronic_polarisability_Å3_per_formula_unit": 15.7, "static_permittivity_tensor": [[32.8, 0, 0], [0, 21.9, 0], [0, 0, 18.3]], "electronic_permittivity_tensor": [[4.2, 0, 0], [0, 4.17, 0], [0, 0, 4.34]], "born_charges_e": [{"site": "Ba", "mean": 2.88, "tensor": [[2.79, 0, 0], [0, 3.22, 0], [0, 0, 2.61]]}, {"site": "Gd", "mean": 3.8, "tensor": [[3.7, 0, 0], [0, 3.67, 0], [0, 0, 4.04]]}, {"site": "Ni", "mean": 1.89, "tensor": [[1.85, 0, 0], [0, 1.58, 0], [0, 0, 2.23]]}, {"site": "O1", "mean": -2.35, "tensor": [[-2.48, 0, 0], [0, -1.65, 0], [0, 0, -2.94]]}, {"site": "O2", "mean": -2.5, "tensor": [[-2.39, 0, 0], [0, -2.62, 0.45], [0, 0.49, -2.5]]}], "infrared_active_frequencies_cm-1": [42, 91, 106, 117, 171, 174, 203, 262, 302, 304, 366, 402, 561, 738], "permittivity_that_each_adds": [5.24, 0.72, 0.89, 2.09, 0.1, 2.77, 1.09, 2.31, 2.38, 1.43, 0.69, 0.29, 0.01, 0.08], "other_optical_frequencies_cm-1": [117, 171, 171, 199, 244, 299, 324, 405, 420, 508], "highest_polar_longitudinal_frequency_cm-1": 769}, "measured": ["Measured: highest zone-centre phonon 739 cm⁻¹ (single crystal, 300 K, infrared reflectivity)."], "ground_state": {"method": "r²SCAN+U", "program": "dft", "energy_above_hull_meV_per_atom": 0, "magnetic_order": "antiferromagnetic"}, "notes_on_the_results": {"notes": ["Of the 20.1 that the ions add to the mean permittivity, 5.24 comes from the vibration at 42 cm⁻¹ (kinetic energy 76% Ba and 18% Gd), 2.77 from that at 174 cm⁻¹ (42% Ni, 31% O and 27% Gd) and 2.38 from that at 302 cm⁻¹ (71% O and 27% Gd). The polar vibrations' mean frequency, weighted by what each adds and taken over inverse squares, is 76 cm⁻¹.", "The lowest optical vibration's kinetic energy is 76% Ba and 18% Gd, and the highest one's 82% O and 18% Ni.", "The structure's symmetry forbids piezoelectricity.", "For comparison, the crystal was relaxed again and calculated wholly in PBEsol, with a U of 6.2 eV on Ni. Its volume there is 2.2% smaller. Its gap on the k-mesh is then 2.44 eV. That gives a mean electronic permittivity of 5.01 and a static one of 29.5, with the lowest vibration at 36 cm⁻¹. That relaxation, and any run in PBEsol with phonons or Berry phases, count in this record's times, but not in its values."]}, "run_times": {"this_property": ["r²SCAN+U finite-difference Γ-point phonons with their ground state (18 atoms, 72 k-points, spin-polarised): 5.0 min on 16 vCPUs (AMD EPYC).", "r²SCAN+U single point with Berry-phase polarisation, 17 runs (18 atoms, 100 k-points, spin-polarised): 11 s to 1.9 min each on 16 vCPUs (AMD EPYC), summing to 10 min.", "HSE06 single point (18 atoms, 3×3×3 k-mesh, spin-polarised): 35 s on 16 vCPUs (AMD EPYC).", "HSE06 DFPT permittivity and Born charges with their ground state (18 atoms, 3×3×3 k-mesh, further k-points of its own for the field's response, spin-polarised): 4.2 min on 32 vCPUs (AMD EPYC).", "PBEsol+U single point, 2 runs (18 atoms, spin-polarised): 8 s (36 k-points) and 38 s (200 k-points) on 4 vCPUs (AMD EPYC 9R45).", "PBEsol+U relaxation (18 atoms, 36 k-points, spin-polarised, 6 steps): 41 s on 4 vCPUs (Intel Xeon Platinum 8488C).", "PBEsol+U single point with band energies (18 atoms, 200 k-points, bands at 107 k-points, spin-polarised): 35 s on 16 vCPUs (AMD EPYC).", "PBEsol+U single point with band energies, 2 runs (18 atoms, 200 k-points, spin-polarised): 29 s (bands at 11 k-points) and 2.5 min (bands at 43 k-points) on 4 vCPUs (Intel Xeon).", "PBEsol+U DFPT Γ-point phonons, permittivity and Born charges with their ground state (18 atoms, 72 k-points, further k-points of its own for the field's response, spin-polarised): 1.9 min on 16 vCPUs (AMD EPYC).", "Together these used 7.4 vCPU-hours."]}}